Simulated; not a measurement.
{"formula": "C5H8N4O3", "space_group": "P2_1", "property": "Bader charges", "method": {"name": "r²SCAN+rVV10, with Bader's analysis of the density", "program": "our DFT code", "known_error": "In our tests on over 100 crystals, our DFT code's and VASP's mean charges of an element differed by 0.01 e in the median, and by about 0.3 e at most, in perchlorates, where our DFT code's match a calculation with all the electrons."}, "notes": ["Sites are numbered by element in the order of the structure's list, and are given only where an element's atoms differ by 0.05 e or more.", "A Bader charge is not an oxidation state: in a salt it's usually smaller, and in an alloy it also counts how the atoms share the space.", "Our own script averages the atoms' charges, and gives any maximum of the density on a bond between two like atoms of a non-metal or metalloid to those atoms.", "The remaining notes are on the crystal's structure and ground state.", "In a crystal of molecules, the gap in r²SCAN+rVV10 was typically 35 to 45% narrower than by G₀W₀ in our tests."], "caution": "The crystal's structure or ground state is in some doubt; see the notes after the results.", "values": {"mean_charges_e": {"C": 0.42, "H": 0.34, "O": -0.58, "N": -0.77}, "charges_of_unlike_sites_e": {"C1": 0.04, "C2": 1.05, "C3": 1.02, "C4": -0.03, "C5": 0.01, "H1": 0.09, "H2": 0.45, "H3": 0.53, "H4": 0.5, "H5": 0.11, "H6": 0.5, "H7": 0.08, "H8": 0.48, "N1": -1.38, "N2": -1.28, "N3": -1.31, "N4": 0.89}, "mean_basin_volumes_Å3": {"C": 9.0, "H": 4.0, "O": 16.0, "N": 13.2}}, "structure": {"cell": {"a": 3.525, "b": 9.967, "c": 10.132, "beta": 93.22}, "sites": [["C", "2a", -0.0106, 0, 0.3448], ["C", "2a", 0.0779, 0.1364, 0.3458], ["C", "2a", 0.1571, 0.6556, 0.8808], ["C", "2a", 0.1792, 0.4449, 0.7692], ["C", "2a", 0.2553, 0.5205, 0.8829], ["H", "2a", 0.0538, 0.9412, 0.4327], ["H", "2a", 0.0801, 0.8294, 0.9802], ["H", "2a", 0.0646, 0.3103, 0.2322], ["H", "2a", 0.2657, 0.7007, 0.0755], ["H", "2a", 0.2502, 0.3391, 0.7695], ["H", "2a", 0.3355, 0.1487, 0.5291], ["H", "2a", 0.3876, 0.4786, 0.9723], ["H", "2a", 0.3291, 0.2974, 0.4379], ["O", "2a", 0.1236, 0.4768, 0.1868], ["O", "2a", 0.3759, 0.6616, 0.2624], ["O", "2a", 0.4606, 0.4776, 0.3737], ["N", "2a", -0.0004, 0.2089, 0.2334], ["N", "2a", 0.2194, 0.7407, 0.9835], ["N", "2a", 0.2308, 0.2028, 0.4506], ["N", "2a", 0.3204, 0.539, 0.2745]], "relaxed_in": "r²SCAN+rVV10", "starting_structure": "a measured one from the Crystallography Open Database"}, "ground_state": {"method": "r²SCAN+rVV10", "program": "our DFT code", "energy_above_hull_meV_per_atom": 312, "magnetic_order": "none"}, "notes_on_the_results": {"notes": ["The remaining notes are on the crystal's structure and ground state.", "The crystal's relaxation moved far from the starting structure.", "Its volume ends 8% smaller than in the measured structure from which it began. The calculation leaves out thermal and zero-point expansion."]}, "run_times": {"this_property": ["Our DFT code, r²SCAN+rVV10 single point with Bader charges (40 atoms, 108 k-points): 27 s on 16 vCPUs (AMD EPYC)."]}}